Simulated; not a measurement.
{"formula": "Pd6AuZn5", "space_group": "Immm", "property": "electric field gradients and quadrupole couplings", "method": {"name": "r²SCAN", "program": "our DFT code", "known_error": "These runs use's own PAW data, which differ from the ground state's."}, "notes": ["The gradients are for atoms at rest. Vzz is the tensor's principal value of largest size. A coupling is the size of eQVzz/h, for the isotope's tabulated quadrupole moment Q (Stone, IAEA, INDC(NDS)-0833, 2021). A site's number counts its element's sites in the structure's order.", "Spin–orbit coupling is left out, which can move the gradients at and beside Au. In our tests it moved some heavy elements' by next to nothing, and Bi's in Bi₂Se₃ by over half."], "caution": "Some of these results are doubtful; see the notes after them.", "values": {"sites": {"Pd1": {"Vzz_1e21_V_per_m2": -3.52, "asymmetry": 0.23, "isotope": "105Pd", "quadrupole_coupling_size_MHz": 56.2, "highest_NQR_line_MHz": 16.7}, "Pd2": {"Vzz_1e21_V_per_m2": 4.93, "asymmetry": 0.46, "isotope": "105Pd", "quadrupole_coupling_size_MHz": 78.6, "highest_NQR_line_MHz": 22.7}, "Au": {"Vzz_1e21_V_per_m2": -7.3, "asymmetry": 0.06, "Vzz_axis": "along b", "isotope": "197Au", "quadrupole_coupling_size_MHz": 96.6, "highest_NQR_line_MHz": 48.3}, "Zn1": {"Vzz_1e21_V_per_m2": 2.1, "asymmetry": 0.12, "isotope": "67Zn", "quadrupole_coupling_size_MHz": 6.21, "highest_NQR_line_MHz": 1.86}, "Zn2": {"Vzz_1e21_V_per_m2": 1.78, "asymmetry": 0.31, "isotope": "67Zn", "quadrupole_coupling_size_MHz": 5.25, "highest_NQR_line_MHz": 1.55}, "Zn3": {"Vzz_1e21_V_per_m2": -1.76, "asymmetry": 0.69, "isotope": "67Zn", "quadrupole_coupling_size_MHz": 5.2, "highest_NQR_line_MHz": 1.45}}}, "structure": {"cell": {"a": 4.119, "b": 6.846, "c": 12.203}, "sites": [["Pd", "4g", 0, 0.2742, 0], ["Pd", "8l", 0, 0.2337, 0.3291], ["Au", "2b", 0, 0.5, 0.5], ["Zn", "2c", 0.5, 0.5, 0], ["Zn", "4i", 0, 0, 0.1568], ["Zn", "4j", 0.5, 0, 0.3266]], "relaxed_in": "r²SCAN", "starting_structure": "a calculated one from the Alexandria database"}, "ground_state": {"method": "r²SCAN", "program": "our DFT code", "energy_above_hull_meV_per_atom": 0, "magnetic_order": "none"}, "notes_on_the_results": {"notes": ["By Löwdin's projections in our DFT code, Au's d orbitals hold 9.77 electrons, and dxy + dx²−y² − (dxz + dyz)/2 − dz² is +0.01, with z along the axis of Vzz. These counts move charge from anions to cations, so they compare only between sites with like neighbours, and to about 0.03 electron. A positive imbalance makes Vzz more positive, but uneven p orbitals, which aren't counted, often outweigh it.", "The gradient at Pd1 and Pd2 is what is left of large parts that cancel. In our repeats of gradients over 0.3 × 10²¹ V/m² that passed our other checks, our DFT code's and VASP's sizes differed by over a quarter at 3 of 36 sites of Pd.", "The gradient at Au is less sure than the known error says. Those of linear gold(I) were 11 to 38% too small, and those of square-planar gold(III) up to 1.9 mm/s off, most of all where the measured one is near zero.", "At Pd1, Pd2, Zn1, Zn2 and Zn3, a coarser mesh of k-points may change the gradient by up to a quarter, or by 0.04 × 10²¹ V/m² where it is small."]}, "run_times": {"this_property": ["Our DFT code, r²SCAN single point with electric field gradients (12 atoms, 1,080 k-points): 59 s on 4 vCPUs (Intel Xeon).", "Our DFT code, r²SCAN single point with electric field gradients on a coarser k-mesh as a check (12 atoms, 480 k-points): 16 s on 4 vCPUs (Intel Xeon).", "Our DFT code, r²SCAN single point (12 atoms, 480 k-points): 42 s on 4 vCPUs (AMD EPYC).", "Together these used 7.8 vCPU-minutes."]}}